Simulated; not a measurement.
{"formula": "BaBiS3", "space_group": "P2_12_12_1", "property": "refractive index and optical absorption", "method": {"name": "r²SCAN with spin–orbit coupling, by independent particles, with the shift that would give HSE06's gap without the coupling, and without excitons, local fields or phonons", "program": "dft", "known_error": "In our tests it missed 15 measured gaps of compounds of Tl, Pb or Bi by 0.4 eV on average, mostly too low, and eight refractive indices were 4% too high."}, "notes": ["Each transition is smeared by 0.1 eV, which limits how well an onset is placed.", "Local fields, which are strong in a molecule or a molecular ion, would lower the index most along its bonds, and can halve the birefringence.", "The remaining notes are on the crystal's structure and ground state.", "Without spin–orbit coupling, the gap in r²SCAN+rVV10 of a compound of Pb, Bi or Po can be far wider than the real one, as it is in PbTe and Bi₂Te₃.", "With spin–orbit coupling a gap in r²SCAN+rVV10 is usually too narrow, so it needn't be nearer the real one than the gap without."], "caution": "The crystal's structure or ground state is in some doubt; see the notes after the results.", "structure": {"cell": {"a": 4.322, "b": 15.528, "c": 16.325}, "sites": [["Ba", "4a", 0.2027, 0.1153, 0.4137], ["Ba", "4a", 0.241, 0.9673, 0.1729], ["Bi", "4a", 0.2448, 0.2827, 0.7984], ["Bi", "4a", 0.2492, 0.6236, 0.5305], ["S", "4a", 0.1393, 0.705, 0.8105], ["S", "4a", 0.1389, 0.2261, 0.5856], ["S", "4a", 0.1843, 0.8245, 0.5956], ["S", "4a", 0.213, 0.9053, 0.3698], ["S", "4a", 0.227, 0.4721, 0.4704], ["S", "4a", 0.2282, 0.4286, 0.7254]], "relaxed_in": "r²SCAN+rVV10", "starting_structure": "a guess, made by putting other elements into another crystal's structure, and relaxing or resizing it with learned potentials"}, "values": {"refractive_index_at_long_wavelengths": 2.82, "electronic_permittivity": 7.96, "refractive_index_at_589_nm": 3.44, "refractive_index_at_589_nm_by_polarisation": {"along a": 3.62, "along b": 3.01, "along c": 3.67}, "birefringence_at_long_wavelengths": 0.235, "birefringence_at_589_nm": 0.661, "abbe_number": null, "onset_of_direct_absorption_at_1_per_μm_eV": 1.64, "onset_above_band_gap_eV": 0.52, "onset_of_direct_absorption_at_10_per_μm_eV": 2.02, "direct_absorption_at_589_nm_per_μm": 15, "efficiency_of_an_ideal_solar_cell_0.5_μm_thick_by_direct_absorption_percent": 17.9}, "ground_state": {"method": "r²SCAN+rVV10", "program": "dft", "energy_above_hull_meV_per_atom": 2, "magnetic_order": "none"}, "notes_on_the_results": {"notes": ["Every transition is moved up by 0.39 eV, which without the coupling would make the least direct gap 1.92 eV, as in HSE06. The coupling narrows r²SCAN's least direct gap by 0.32 eV, to 1.21 eV, which the shift makes 1.60 eV. It narrows r²SCAN's band gap by 0.35 eV, and the same change turns the 1.47 eV in HSE06 into 1.12 eV.", "The polarisations' onsets lie close together: their spread, from where one reaches 1 per μm to where all do, is 0.02 eV.", "Up to 9 eV, the mean ε₂, smoothed by 0.1 eV, has peaks of 6.9 at 3.1 eV and 8.1 at 4.9 eV.", "Light of 589 nm lies above the direct gap, so the index there is the real part of a complex one, which we haven't tested and which can change fast with the wavelength. The mean index doesn't rise from 656 nm to 486, where it is 3.43 and 3.13, so it has no Abbe number.", "Sunlight (AM1.5G) offers 43.8 mA/cm² above the band gap of 1.12 eV, of which a film 500 nm thick on a mirror, with no reflection at its front, absorbs 23.9 by direct transitions. With only the radiative loss of a perfect absorber with that gap, a film's efficiency would be 17.9%. With so indirect a gap a real film also absorbs with a phonon's help, as silicon does, and could be far more efficient.", "Without the coupling, by the same functional and shift, absorption would reach 1 per μm at 2.09 eV, which is 0.62 eV above its band gap of 1.47 eV; at 589 nm the absorption would be 0.81 per μm and the index 3.27; a film's efficiency would be 14.6%.", "The remaining notes are on the crystal's structure and ground state.", "The ground state's band edges weren't searched for again with spin–orbit coupling, so its gap with that may be too wide."]}, "run_times": {"this_property": ["r²SCAN single point (40 atoms, 8 k-points): 33 s on 4 vCPUs (AMD EPYC).", "r²SCAN single point (40 atoms, 40 k-points): 31 s on 16 vCPUs (AMD EPYC).", "r²SCAN single point with band energies, 3 runs (40 atoms, 8 k-points): from 18 s (bands at 7 k-points) to 33 s (bands at 20 k-points) on 16 vCPUs (AMD EPYC), summing to 79 s.", "HSE06 single point with band energies (40 atoms, 6 k-points, bands at 8 k-points): 76 s on 32 vCPUs (AMD EPYC).", "r²SCAN+SOC single point with band energies (40 atoms, 8 k-points, with a search for the band edges over many further k-points): 67 s on 16 vCPUs (AMD EPYC).", "r²SCAN+SOC single point with independent-particle optics (40 atoms, 24 k-points, 192-point k-mesh for the optics, 812 bands): 35 min on 16 vCPUs (AMD EPYC).", "r²SCAN single point with independent-particle optics, 2 runs (40 atoms, 406 bands): 1.7 min (20 k-points, 10-point k-mesh for the optics, k·p interpolation between the k-points) and 4.8 min (24 k-points, 192-point k-mesh for the optics) on 16 vCPUs (AMD EPYC).", "Together these used 13 vCPU-hours."]}}